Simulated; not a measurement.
{"formula": "RbLiCeCl6", "space_group": "P-31c", "property": "spin–orbit splittings at the band edges", "method": {"name": "r²SCAN with spin–orbit coupling", "program": "dft", "known_error": "In our tests on 11 semiconductors with no atom heavier than tellurium, r²SCAN's split-off energies were typically 5% under the measured ones (in Carrier and Wei, arXiv:cond-mat/0403409), while its gaps are usually too narrow, and its spin splittings have had only one test against measurement (Sakano et al., arXiv:1205.3005)."}, "notes": ["The bands, and so the gap, were made self-consistent with spin–orbit coupling, with no atom moved.", "The crystal has an inversion, which with time reversal keeps every level twofold, so no band's spins are split.", "The remaining notes are on the crystal's structure and ground state.", "The gap of a halide in r²SCAN+rVV10 is typically 25 to 35% too narrow, by our tests."], "values": {"r²SCAN_gap_without_the_coupling_eV": 1.95, "r²SCAN_gap_with_the_coupling_eV": 1.87, "valence_top_at": "M", "conduction_bottom_at": "Γ", "valence_spin_splitting_meV": 0, "valence_spin_splitting_coefficient_α_eV_Å": 0, "conduction_spin_splitting_meV": 0, "conduction_spin_splitting_coefficient_α_eV_Å": 0}, "structure": {"cell": {"a": 6.712, "c": 14.269}, "sites": [["Rb", "2b", 0, 0, 0], ["Li", "2c", "1/3", "2/3", 0.25], ["Ce", "2d", "2/3", "1/3", 0.25], ["Cl", "12i", 0.0066, 0.3734, 0.1451]], "relaxed_in": "r²SCAN+rVV10", "starting_structure": "a calculated one from the Alexandria database"}, "ground_state": {"method": "r²SCAN+rVV10", "program": "dft", "energy_above_hull_meV_per_atom": 29, "magnetic_order": "none"}, "notes_on_the_results": {"notes": ["Without the coupling, neither edge is a threefold level that lies clear of the other bands, so no split-off energy is given."]}, "run_times": {"this_property": ["r²SCAN single point, 2 runs (18 atoms): 13 s (32 k-points) and 14 s (75 k-points) on 4 vCPUs.", "r²SCAN single point with band energies, 2 runs (18 atoms, 32 k-points): 8 s (bands at 23 k-points) and 11 s (bands at 29 k-points) on 16 vCPUs.", "r²SCAN+SOC single point with band energies (18 atoms, 32 k-points, with a search for the band edges over many further k-points): 15 s on 16 vCPUs (AMD EPYC).", "Together these used 11 vCPU-minutes."]}}